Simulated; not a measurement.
{"formula": "In7Al", "space_group": "Fm-3m", "property": "Bader charges", "method": {"name": "r²SCAN, with Bader's analysis of the density", "program": "our DFT code", "known_error": "In our tests on over 100 crystals, our DFT code's and VASP's mean charges of an element differed by 0.01 e in the median, and by about 0.3 e at most, in perchlorates, where our DFT code's match a calculation with all the electrons."}, "notes": ["A Bader charge is not an oxidation state: in a salt it's usually smaller, and in an alloy it also counts how the atoms share the space.", "Our own script averages the atoms' charges, and gives any maximum of the density on a bond between two like atoms of a non-metal or metalloid to those atoms.", "Electrons between the atoms, as in an electride, count as an atom's unless the density has a maximum there."], "structure": {"cell": {"a": 9.294}, "sites": [["In", "4a", 0, 0, 0], ["In", "24d", 0, 0.25, 0.25], ["Al", "4b", 0.5, 0.5, 0.5]], "relaxed_in": "r²SCAN", "starting_structure": "a calculated one from the Alexandria database"}, "values": {"mean_charges_e": {"In": -0.02, "Al": 0.12}, "mean_basin_volumes_Å3": {"In": 25.5, "Al": 22.4}}, "ground_state": {"method": "r²SCAN", "program": "our DFT code", "energy_above_hull_meV_per_atom": 89, "magnetic_order": "none"}, "run_times": {"this_property": ["Our DFT code, r²SCAN single point with Bader charges (8 atoms, 432 k-points): 9 s on 4 vCPUs (AMD EPYC)."]}}